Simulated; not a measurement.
{"formula": "CaCTeO5", "space_group": "Pbca", "property": "surface energy and band edges", "of": {"face": "(0 1 1)", "termination": "Ca, with CaTeO at 0.21 Å beneath it as cut"}, "method": {"name": "r²SCAN on a slab, with HSE06 for the band edges that are marked so", "program": "dft", "known_error": "In our tests on ten faces, ionisation energies were on average 0.4 eV off in HSE06 and 0.8 in r²SCAN, and up to 1.1 and 1.7 too low (MgO), and seven faces' affinities 0.3 and 0.4 eV off on average, and up to 0.9 and 1.2; the surface energy is untested."}, "notes": ["The band edges are the crystal's own, and leave out the face's states in the gap.", "The cut breaks 13.1 Ca–O (2.41 to 2.73 Å) and 1.9 Te–O (2.31 Å) bonds per nm², for the two new faces together.", "The slab is bare and stoichiometric. A learned potential (PET-OMat) chose its cut and starting positions, from which r²SCAN relaxed it, with its middle held. A reconstruction may have been missed.", "The values leave out spin–orbit coupling.", "The remaining notes are on the crystal's structure and ground state.", "The gap in r²SCAN is typically 20 to 30% too narrow, by our tests."], "values": {"surface_energy_J_per_m2": 0.59, "ionisation_energy_eV": 5.74, "electron_affinity_eV": 1.26, "ionisation_energy_hse06_eV": 6.4, "electron_affinity_hse06_eV": 0.92, "gap_at_face_eV": 4.09, "empty_surface_states_below_conduction_bottom_eV": 0.39, "tensile_surface_stress_averaged_over_directions_N_per_m": 0.2, "outer_atoms_move_out_from_slab_middle_A": {"Ca": -0.34}}, "structure": {"cell": {"a": 6.94, "b": 11.176, "c": 10.588}, "sites": [["Ca", "8c", 0.0189, 0.1721, 0.01], ["C", "8c", 0.2353, 0.2385, 0.2439], ["Te", "8c", 0.0922, 0.5154, 0.8665], ["O", "8c", 0.0213, 0.6086, 0.0263], ["O", "8c", 0.1426, 0.1391, 0.2252], ["O", "8c", 0.1572, 0.5031, 0.4194], ["O", "8c", 0.2199, 0.7301, 0.8574], ["O", "8c", 0.2272, 0.6961, 0.6492]], "relaxed_in": "r²SCAN", "starting_structure": "a measured one from the Crystallography Open Database", "slab": {"atoms": 192, "thickness_A": 23.1, "surface_cell": {"a": 6.94, "b": 15.39, "gamma": 90.0}}}, "ground_state": {"method": "r²SCAN", "program": "dft", "energy_above_hull_meV_per_atom": 0, "magnetic_order": "none"}, "run_times": {"this_property": ["The learned potential PET-OMat, first guess at the structure, which DFT may not use (64 atoms): 18 s on 4 vCPUs (AMD EPYC).", "The learned potential PET-OMat, screening and relaxations of candidate slabs, 4 runs: from 6.0 min (at most 128 atoms, 1 face) to 24 min (at most 200 atoms, 6 faces) on 16 vCPUs, summing to 48 min.", "r²SCAN relaxation in a fixed cell, 6 runs (cell with vacuum): from 67 s (64 atoms, 6 k-points, 9 steps) to 7.0 min (256 atoms, 4 k-points, 7 steps) on 16 vCPUs, summing to 21 min.", "r²SCAN single point, 13 runs: from 15 s (64 atoms, 18 k-points) to 3.8 min (256 atoms, 4 k-points, cell with vacuum) on 16 vCPUs (Intel Xeon), summing to 17 min.", "r²SCAN single point with band energies, 4 runs: from 14 s (64 atoms, 12 k-points, bands at 1 k-point) to 16 min (256 atoms, 4 k-points, bands at 14 k-points, cell with vacuum) on 16 vCPUs (Intel Xeon), summing to 33 min.", "HSE06 single point with band energies (64 atoms, 12 k-points, bands at 1 k-point): 48 s on 32 vCPUs (Intel Xeon).", "HSE06 single point, 3 runs (cell with vacuum): from 99 s (64 atoms, 4 k-points) to 5.8 min (192 atoms, 1 k-point) on 16 vCPUs (Intel Xeon), summing to 11 min.", "Together these used 35 vCPU-hours.", "These runs were for 3 cuts of its faces together."]}}